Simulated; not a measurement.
{"series": "Guests in place of Sc at the coincidence interface of Al3Sc(111) with two sheets of graphene", "what_changes": "the guest", "about": "These values are gathered from the members' own records, and the series may have further members that aren't given here. A pair of members is compared in the methods that have both. The methods disagree on it if two put it in opposite orders, each by more than any stated margin, and it's otherwise too close to tell if one is within that margin. Signs are counted likewise. A percentage is null where the mean size is within the margin. Agreement between methods doesn't show that they're right.", "quantities": [{"quantity": "segregation energy, in eV: the guest's lowest form at the interface less its lowest in the bulk, so negative where it's bound", "methods_and_checks": ["r²SCAN+rVV10 relaxations, from a learned potential's search, with the other methods as single points on those structures, scaled to their own lattices. They're at 0 K, with one guest in a small periodic cell. A guest is kept to its named sort of site, in the bulk too, though it may prefer another. In our tests on 6 cases at interfaces, twice the area moved the lowest segregation energy by 0.04 eV on average (8% of the mean size, and at most 0.11 eV), and the change in the work of separation by 0.07 eV on average (8% of the mean size, and at most 0.18 eV). Harder searches on other potentials found a form over 0.05 eV lower, in the bulk or at the interface, in none of 20 random cases, and on the faces in 4 of 20. None of those tests had a compound wire or SiO2. Too few measurements could be compared to pass or fail our segregation energies at interfaces. Against the only one, a loosely measured enthalpy at Al's interface with Al₂O₃, r²SCAN bound the guest too weakly, by 57% of the measured size."], "members": [{"member": "Al in place of Sc", "r²SCAN+rVV10": -0.95, "rev-vdW-DF2": -0.86, "RPBE+D4": -0.7}, {"member": "Si in place of Sc", "r²SCAN+rVV10": -1.26, "rev-vdW-DF2": -0.98, "RPBE+D4": -0.41}, {"member": "P in place of Sc", "r²SCAN+rVV10": -2.02, "rev-vdW-DF2": -1.56, "RPBE+D4": -1.29}, {"member": "S in place of Sc", "r²SCAN+rVV10": -2.08, "rev-vdW-DF2": -1.65, "RPBE+D4": -1.49}, {"member": "Cl in place of Sc", "r²SCAN+rVV10": -2.77, "rev-vdW-DF2": -2.23, "RPBE+D4": -2.09}, {"member": "Ti in place of Sc", "r²SCAN+rVV10": -0.24, "rev-vdW-DF2": -0.24, "RPBE+D4": -0.16}, {"member": "Mn in place of Sc", "r²SCAN+rVV10": -0.57, "rev-vdW-DF2": -0.57, "RPBE+D4": -0.45}, {"member": "Co in place of Sc", "r²SCAN+rVV10": -0.77, "rev-vdW-DF2": -0.49, "RPBE+D4": -0.47}, {"member": "Cu in place of Sc", "r²SCAN+rVV10": -0.61, "rev-vdW-DF2": -0.5, "RPBE+D4": -0.34}, {"member": "Ru in place of Sc", "r²SCAN+rVV10": -1.18, "rev-vdW-DF2": -1.03, "RPBE+D4": -0.94}, {"member": "W in place of Sc", "r²SCAN+rVV10": -1.11, "rev-vdW-DF2": -1.06, "RPBE+D4": -0.85}], "agreement": {"margin": 0.05, "all methods": {"on_each_member's_sign": {"agree": 11, "disagree": 0}, "on_each_pair's_order": {"agree": 46, "disagree": 5, "too_close_to_tell": 4}}, "rev-vdW-DF2 against r²SCAN+rVV10": {"on_each_member's_sign": {"agree": 11, "disagree": 0}, "on_each_pair's_order": {"agree": 49, "disagree": 2, "too_close_to_tell": 4}, "mean_difference": 0.217, "mean_absolute_difference_as_percent_of_the_mean_size": 17.6, "mean_absolute_difference_in_changes_between_members_as_percent_of_their_mean_size": 25.8}, "RPBE+D4 against r²SCAN+rVV10": {"on_each_member's_sign": {"agree": 11, "disagree": 0}, "on_each_pair's_order": {"agree": 48, "disagree": 4, "too_close_to_tell": 3}, "mean_difference": 0.397, "mean_absolute_difference_as_percent_of_the_mean_size": 32.2, "mean_absolute_difference_in_changes_between_members_as_percent_of_their_mean_size": 34.5}}}, {"quantity": "change in the ideal work of separation, in eV for each guest, when the interface is parted into two free faces, with the guest on the face of the wire", "methods_and_checks": ["r²SCAN+rVV10 relaxations, from a learned potential's search, with the other methods as single points on those structures, scaled to their own lattices. They're at 0 K, with one guest in a small periodic cell. A guest is kept to its named sort of site, in the bulk too, though it may prefer another. In our tests on 6 cases at interfaces, twice the area moved the lowest segregation energy by 0.04 eV on average (8% of the mean size, and at most 0.11 eV), and the change in the work of separation by 0.07 eV on average (8% of the mean size, and at most 0.18 eV). Harder searches on other potentials found a form over 0.05 eV lower, in the bulk or at the interface, in none of 20 random cases, and on the faces in 4 of 20. None of those tests had a compound wire or SiO2. This sort missed its lab check, of the sign of a guest's effect on adhesion. With the guest in the lowest form that counted on either face, r²SCAN (in some cases r²SCAN+rVV10) had the right sign in 12 of 13 cases where it lowers a measured adhesion, and in 6 of 11 where it raises one (3 of 11 before we found values on oxides' faces unsound, and stopped counting them). With the guest kept on the wire's face those were 9 of 13 and 9 of 11. Most of the measurements are loose, and a bare face can be far more reactive than a real one."], "members": [{"member": "Al in place of Sc", "note": "In RPBE+D4, on the faces, the program questioned a state or an energy (dispersion_reference_change).", "r²SCAN+rVV10": 0.02, "rev-vdW-DF2": 0.04, "RPBE+D4": 0.04}, {"member": "Si in place of Sc", "r²SCAN+rVV10": -0.3, "rev-vdW-DF2": -0.3, "RPBE+D4": -0.25}, {"member": "P in place of Sc", "r²SCAN+rVV10": -0.16, "rev-vdW-DF2": -0.18, "RPBE+D4": -0.11}, {"member": "S in place of Sc", "r²SCAN+rVV10": -0.06, "rev-vdW-DF2": -0.09, "RPBE+D4": -0.04}, {"member": "Cl in place of Sc", "r²SCAN+rVV10": -0.46, "rev-vdW-DF2": -0.44, "RPBE+D4": -0.42}, {"member": "Ti in place of Sc", "r²SCAN+rVV10": 0.01, "rev-vdW-DF2": 0.0, "RPBE+D4": 0.01}, {"member": "Mn in place of Sc", "r²SCAN+rVV10": 0.0, "rev-vdW-DF2": 0.0, "RPBE+D4": 0.01}, {"member": "Cu in place of Sc", "r²SCAN+rVV10": 0.01, "rev-vdW-DF2": 0.0, "RPBE+D4": 0.0}, {"member": "Ru in place of Sc", "r²SCAN+rVV10": -0.02, "rev-vdW-DF2": -0.03, "RPBE+D4": -0.04}, {"member": "W in place of Sc", "r²SCAN+rVV10": 0.02, "rev-vdW-DF2": 0.01, "RPBE+D4": 0.07}], "agreement": {"margin": 0.05, "all methods": {"on_each_member's_sign": {"agree": 3, "disagree": 0, "too_close_to_tell": 7}, "on_each_pair's_order": {"agree": 26, "disagree": 0, "too_close_to_tell": 19}}, "rev-vdW-DF2 against r²SCAN+rVV10": {"on_each_member's_sign": {"agree": 4, "disagree": 0, "too_close_to_tell": 6}, "on_each_pair's_order": {"agree": 29, "disagree": 0, "too_close_to_tell": 16}, "mean_difference": -0.005, "mean_absolute_difference_as_percent_of_the_mean_size": 12.3, "mean_absolute_difference_in_changes_between_members_as_percent_of_their_mean_size": 10.6}, "RPBE+D4 against r²SCAN+rVV10": {"on_each_member's_sign": {"agree": 3, "disagree": 0, "too_close_to_tell": 7}, "on_each_pair's_order": {"agree": 26, "disagree": 0, "too_close_to_tell": 19}, "mean_difference": 0.021, "mean_absolute_difference_as_percent_of_the_mean_size": 25.5, "mean_absolute_difference_in_changes_between_members_as_percent_of_their_mean_size": 18.2}}}]}